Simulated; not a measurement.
{"material": "amorphous Si₅₃H₃₇O₁₀ at 1.941 g/cm³", "family": "covalent amorphous films", "design": {"base": "Si", "second": "O", "second_percent": 10, "third": "H", "third_percent": 37, "fourth": null, "fourth_percent": 0, "packing": 90}, "nominal_atomic_percent": {"H": 37.0, "O": 10.0, "Si": 53.0}, "method": "One cell of this glass, which learned potentials quenched from the melt and DFT then relaxed. One cell's values scatter about the glass's. Springs hindered gas molecules from forming while it was hot, and O from bonding to C or H. The density is an input. So fast a quench leaves far more dangling bonds than a real film has, and the composition may really crystallise or unmix. VASP then calculated the cells in r²SCAN+rVV10 at one k-point, without spin. A cell counts as relaxed if no force is over 0.15 eV/Å. A learned potential proposes how the ions follow a strain or a field, and directions in which it slides are pinned. That can leave one cell's modulus a fifth too high. The moduli are Voigt's averages, an upper bound. Neighbours are counted within 0.4 Å of the sum of their covalent radii but not across four-membered rings, and their means are over the atoms other than hydrogen. The mean bond length averages each kind of bond's median, and leaves out bonds to hydrogen. The formation energy is from the elements' crystals and molecules, whose runs had their own cutoff and k-meshes, with no correction. The electrons' responses are plain r²SCAN's. The spectrum is of independent electrons on a finer mesh, with the empty bands raised by HSE06's shift. The index is at 633 nm, from ε∞ in a finite field, with that spectrum's dispersion. A defect's absorption can pull a cell's index below √ε∞.", "check_against_measurements": {"summary": "Against measurements on deposited films, at their measured densities, this method's mean error, and its root-mean-square error in a change, were: Young's modulus 15% high and 31% (9 cases, and 4 with no value); index 31% high and 76% (10 cases, and 7 with no value); dielectric constant κ 4% low and 23% (13 cases, and 1 with no value). Over amorphous materials of all sorts, they were 1% high and 2% for 50 bond lengths, and 1% high and 13% for 53 coordination numbers. The index did no better than predicting no change. No formation energy or thermal conductivity was compared.", "properties": {"Young's modulus": {"bar": "missed, with an error in a change of 31%, against a bar of 22% and 143% for predicting no change", "least_change_taken_as_resolved": "37%"}, "dielectric constant κ": {"bar": "missed, with an error in a change of 23%, against a bar of 15% and 40% for predicting no change", "least_change_taken_as_resolved": "27%"}, "mean bond length": {"bar": "missed, with an error in a change of 2.7% among films, against a bar of 2% and 22% for predicting no change", "least_change_taken_as_resolved": "4%"}, "mean coordination number": {"bar": "missed, with an error in a change of 13% (15% among films), against a bar of 10% and 69% for predicting no change", "least_change_taken_as_resolved": "17%"}}, "failed": {"refractive index": "an error in a change of 76%, against a bar of 3.5% and 18% for predicting no change"}}, "atoms_in_the_cell": {"H": 50, "O": 14, "Si": 72}, "density_g_per_cm3": 1.941, "youngs_modulus_gpa": 56.229, "mean_coordination": 3.674, "mean_bond_length_angstrom": 2.191, "formation_energy_ev_per_atom": -0.3, "pressure_gpa": 2.058, "bulk_modulus_gpa": 40.84, "shear_modulus_gpa": 22.128, "hse06_gap_between_levels_at_gamma_ev": 0.192, "failures": ["It gave no response to a field. Its gap in r²SCAN is under 0.25 eV, which is too narrow for a finite field."], "structure_from_the_learned_potential": {"cubic_cell_side_angstrom": 12.525, "positions_angstrom": {"H": [[4.501, 1.671, 1.836], [5.108, 1.303, 4.103], [6.294, 2.476, 0.196], [4.897, 9.677, 5.368], [7.619, 4.448, 0.56], [7.85, 2.971, 11.133], [1.395, 7.463, 1.02], [10.156, 10.374, 3.853], [6.983, 2.728, 3.704], [7.312, 0.558, 4.711], [7.953, 5.198, 2.908], [5.593, 11.907, 5.493], [11.903, 11.959, 7.518], [2.102, 0.479, 1.084], [5.049, 0.094, 0.134], [7.689, 0.588, 10.349], [9.913, 5.979, 0.072], [7.199, 12.52, 7.203], [10.272, 4.779, 3.252], [6.487, 0.313, 2.026], [3.358, 8.47, 3.79], [5.237, 11.738, 7.787], [2.833, 3.838, 1.538], [9.926, 6.609, 3.008], [7.261, 7.963, 6.42], [2.155, 9.587, 12.393], [5.231, 5.408, 3.377], [2.941, 2.537, 3.204], [1.44, 10.025, 4.364], [2.485, 12.104, 3.07], [0.912, 6.188, 10.886], [6.033, 6.396, 5.409], [10.183, 8.646, 2.303], [9.497, 5.619, 9.163], [3.029, 12.039, 11.63], [8.793, 11.924, 3.275], [5.591, 8.324, 7.132], [10.987, 9.168, 0.193], [1.277, 10.66, 2.163], [4.44, 7.804, 9.18], [8.707, 10.052, 5.287], [12.397, 8.046, 8.962], [12.282, 10.774, 0.404], [11.722, 7.434, 1.805], [7.187, 10.438, 8.426], [8.606, 1.411, 1.974], [6.917, 3.984, 6.649], [5.686, 0.854, 9.213], [2.494, 0.555, 9.062], [5.468, 4.234, 1.601]], "O": [[5.701, 8.8, 2.201], [7.341, 7.444, 0.702], [3.879, 7.516, 0.752], [8.816, 9.007, 11.761], [4.734, 9.891, 12.49], [5.312, 10.984, 10.189], [6.396, 8.63, 10.987], [3.396, 9.905, 2.118], [9.663, 11.428, 0.066], [8.035, 6.57, 10.828], [6.929, 6.415, 8.44], [7.757, 7.692, 3.358], [8.106, 9.785, 1.637], [7.122, 10.961, 12.036]], "Si": [[2.519, 11.66, 6.308], [2.38, 2.665, 11.186], [0.523, 4.286, 4.56], [12.045, 0.671, 4.831], [4.012, 4.009, 5.908], [5.88, 10.129, 11.396], [9.455, 2.391, 8.655], [8.486, 10.34, 0.141], [10.874, 5.368, 9.696], [11.602, 2.696, 1.325], [2.331, 4.399, 0.248], [8.945, 0.277, 9.608], [3.101, 7.329, 4.683], [0.478, 2.12, 9.87], [2.832, 4.291, 7.909], [4.544, 10.845, 8.738], [1.865, 6.426, 8.192], [2.514, 8.167, 6.773], [6.418, 1.726, 4.646], [2.42, 11.654, 8.617], [12.132, 3.937, 6.68], [9.122, 5.654, 5.908], [4.836, 5.829, 4.746], [7.259, 8.426, 2.015], [3.531, 6.358, 12.115], [1.06, 6.48, 4.02], [12.138, 8.134, 4.77], [12.177, 5.894, 7.864], [9.46, 0.68, 2.949], [8.634, 6.289, 3.641], [10.274, 0.11, 11.571], [1.319, 9.109, 11.269], [5.918, 2.87, 6.597], [3.754, 11.364, 2.865], [11.417, 9.066, 9.463], [11.142, 3.588, 3.396], [1.157, 2.585, 7.692], [11.067, 9.462, 3.141], [0.45, 6.646, 1.829], [5.195, 5.093, 11.114], [7.649, 3.355, 9.689], [4.445, 11.062, 5.094], [2.059, 0.525, 12.122], [10.884, 7.154, 6.42], [6.239, 3.946, 0.368], [2.446, 2.926, 4.549], [11.621, 11.328, 6.188], [2.051, 7.062, 10.447], [5.07, 0.328, 1.592], [12.396, 10.931, 1.865], [0.6, 10.693, 9.73], [11.779, 0.558, 2.475], [7.661, 7.862, 11.681], [4.438, 8.675, 7.972], [0.044, 0.044, 10.957], [8.053, 11.53, 7.906], [11.676, 8.386, 11.691], [7.074, 5.624, 9.863], [4.391, 8.969, 1.248], [5.758, 2.286, 8.854], [9.761, 8.586, 7.855], [7.989, 7.086, 7.367], [9.851, 3.411, 6.546], [11.197, 6.113, 11.843], [10.127, 2.0, 4.746], [4.034, 3.535, 9.779], [1.575, 1.202, 5.826], [0.989, 9.849, 5.795], [9.479, 10.431, 6.5], [10.959, 3.132, 10.23], [9.993, 2.345, 12.236], [0.094, 4.726, 0.598]]}}, "structure_relaxed_by_dft": {"cubic_cell_side_angstrom": 12.525, "positions_angstrom": {"H": [[4.512, 1.656, 1.838], [5.075, 1.28, 4.109], [6.258, 2.484, 0.157], [4.887, 9.638, 5.38], [7.64, 4.428, 0.55], [7.815, 3.007, 11.095], [1.391, 7.459, 1.053], [10.233, 10.404, 3.892], [6.919, 2.766, 3.697], [7.311, 0.578, 4.671], [7.97, 5.169, 2.88], [5.627, 11.876, 5.487], [11.889, 11.963, 7.539], [2.094, 0.459, 1.087], [5.013, 0.079, 0.123], [7.664, 0.603, 10.323], [9.909, 5.981, 0.112], [7.183, 0.043, 7.212], [10.292, 4.774, 3.277], [6.508, 0.291, 1.996], [3.348, 8.503, 3.801], [5.209, 11.746, 7.788], [2.848, 3.864, 1.557], [9.951, 6.594, 3.025], [7.261, 8.009, 6.382], [2.142, 9.592, 12.399], [5.24, 5.423, 3.393], [2.94, 2.533, 3.192], [1.423, 10.019, 4.359], [2.491, 12.085, 3.079], [0.881, 6.138, 10.869], [6.041, 6.41, 5.439], [10.184, 8.676, 2.296], [9.507, 5.607, 9.145], [3.038, 12.002, 11.637], [8.837, 11.9, 3.306], [5.592, 8.316, 7.15], [10.989, 9.179, 0.211], [1.318, 10.654, 2.134], [4.41, 7.805, 9.197], [8.723, 10.027, 5.268], [12.394, 8.007, 8.976], [12.267, 10.78, 0.394], [11.71, 7.435, 1.849], [7.187, 10.449, 8.386], [8.602, 1.392, 1.999], [6.911, 3.98, 6.647], [5.674, 0.858, 9.207], [2.467, 0.551, 9.052], [5.477, 4.243, 1.604]], "O": [[5.711, 8.791, 2.182], [7.361, 7.441, 0.678], [3.863, 7.509, 0.75], [8.83, 9.022, 11.74], [4.729, 9.88, 12.476], [5.325, 10.991, 10.185], [6.407, 8.637, 10.969], [3.403, 9.904, 2.119], [9.667, 11.451, 0.067], [8.057, 6.588, 10.784], [6.895, 6.475, 8.424], [7.766, 7.665, 3.339], [8.127, 9.772, 1.629], [7.125, 10.961, 12.044]], "Si": [[2.536, 11.653, 6.314], [2.389, 2.653, 11.199], [0.534, 4.284, 4.567], [12.069, 0.656, 4.838], [4.011, 4.019, 5.916], [5.888, 10.131, 11.395], [9.459, 2.402, 8.661], [8.499, 10.347, 0.137], [10.868, 5.368, 9.712], [11.617, 2.679, 1.312], [2.345, 4.399, 0.256], [8.934, 0.289, 9.596], [3.107, 7.353, 4.69], [0.48, 2.126, 9.888], [2.832, 4.302, 7.919], [4.536, 10.854, 8.755], [1.862, 6.437, 8.197], [2.508, 8.185, 6.782], [6.39, 1.731, 4.63], [2.405, 11.64, 8.629], [12.126, 3.934, 6.685], [9.089, 5.647, 5.905], [4.843, 5.848, 4.764], [7.272, 8.413, 2.0], [3.533, 6.349, 12.11], [1.072, 6.478, 4.045], [12.116, 8.112, 4.788], [12.173, 5.893, 7.871], [9.462, 0.68, 2.98], [8.638, 6.266, 3.622], [10.267, 0.128, 11.56], [1.311, 9.092, 11.281], [5.913, 2.863, 6.592], [3.769, 11.352, 2.872], [11.408, 9.041, 9.449], [11.162, 3.576, 3.389], [1.153, 2.585, 7.704], [11.093, 9.469, 3.14], [0.441, 6.643, 1.854], [5.209, 5.125, 11.112], [7.639, 3.39, 9.654], [4.471, 11.037, 5.103], [2.067, 0.495, 12.124], [10.853, 7.138, 6.435], [6.245, 3.955, 0.363], [2.46, 2.923, 4.542], [11.624, 11.325, 6.203], [2.018, 7.034, 10.461], [5.083, 0.312, 1.582], [12.43, 10.923, 1.855], [0.591, 10.671, 9.731], [11.799, 0.546, 2.488], [7.677, 7.87, 11.658], [4.436, 8.68, 7.988], [0.04, 0.039, 10.964], [8.048, 11.557, 7.882], [11.664, 8.394, 11.7], [7.065, 5.652, 9.834], [4.393, 8.964, 1.241], [5.747, 2.291, 8.854], [9.738, 8.599, 7.849], [7.961, 7.117, 7.345], [9.835, 3.414, 6.55], [11.185, 6.117, 11.864], [10.164, 1.995, 4.768], [4.038, 3.551, 9.797], [1.585, 1.206, 5.833], [0.989, 9.851, 5.8], [9.472, 10.441, 6.483], [10.966, 3.139, 10.238], [9.979, 2.362, 12.237], [0.108, 4.731, 0.603]]}}, "run_times": ["melt and quenches on learned NEPs in LAMMPS, and an anneal on PET-MAD-S 1.6, 6 runs (134 to 136 atoms): 7,243 to 13,864 s each on 4 vCPUs (AMD EPYC).", "r²SCAN+rVV10 relaxation in VASP, 6 runs (134 to 136 atoms): 436 to 3,044 s each on 16 vCPUs (AMD EPYC, Intel Xeon).", "r²SCAN response to a field in VASP, with no result: 148 s on 16 vCPUs (AMD EPYC).", "r²SCAN+rVV10 elastic constants in VASP, 6 runs (134 to 136 atoms): 1,384 to 2,061 s each on 16 vCPUs (AMD EPYC, Intel Xeon).", "HSE06 levels in VASP, 4 runs (134 to 136 atoms): 183 to 653 s each on 16 vCPUs (AMD EPYC).", "r²SCAN optical spectrum in VASP, 4 runs (134 to 136 atoms): 710 to 1,501 s each on 16 vCPUs (AMD EPYC).", "r²SCAN response to a field in VASP, 3 runs (134 to 136 atoms): 1,586 to 4,143 s each on 16 vCPUs (AMD EPYC).", "r²SCAN+rVV10 force constants in VASP, 3 runs (134 to 136 atoms): 741 to 1,419 s each on 16 vCPUs (AMD EPYC)."]}